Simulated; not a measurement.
{"formula": "Sr3CoNb2O9", "space_group": "C2/m", "property": "band gap", "method": {"name": "HSE06, without phonons or spin–orbit coupling", "program": "dft", "known_error": "In our tests on 44 magnetic insulators of 3d metals, HSE06 missed the measured gap, mostly an edge of absorption, by 0.7 eV on average, and was usually too wide."}, "notes": ["Whether the gap is direct is judged in the zone of the magnetic cell, which is twice as large as the crystal's primitive cell and folds its bands.", "Excitations within a partly filled d shell can absorb light far below this gap.", "The remaining notes are on the crystal's structure and ground state.", "r²SCAN+U can choose the wrong magnetic order, or give one to a crystal that really has none.", "With a U, an order of the d orbitals can distort a crystal far more than it really does."], "structure": {"cell": {"a": 9.822, "b": 5.665, "c": 6.966, "beta": 90.09}, "sites": [["Sr", "2a", 0, 0, 0], ["Sr", "4i", 0.3358, 0, 0.3347], ["Co", "2c", 0, 0, 0.5], ["Nb", "4i", 0.3326, 0, 0.8207], ["O", "2b", 0, 0.5, 0], ["O", "4e", 0.25, 0.25, 0], ["O", "4i", 0.1679, 0, 0.6758], ["O", "8j", 0.0854, 0.2553, 0.328]], "relaxed_in": "r²SCAN+U (U = 2.3 eV on Co)", "starting_structure": "a calculated one from the Alexandria database"}, "values": {"band_gap_eV": 3.0, "gap_type": "indirect", "least_direct_gap_eV": 3.19, "sizes_of_the_largest_moments_within_atomic_spheres_μB": {"Co": 2.62}}, "ground_state": {"method": "r²SCAN+U", "program": "dft", "energy_above_hull_meV_per_atom": 0, "band_gap_eV": 2.33, "magnetic_order": "antiferromagnetic"}, "notes_on_the_results": {"notes": ["The remaining notes are on the crystal's structure and ground state.", "The crystal's structure is within 0.1 Å of space group P-3m1.", "The crystal's relaxation began in space group P-3m1 with 15 atoms in the primitive cell, and didn't keep that symmetry."]}, "run_times": {"this_property": ["HSE06 single point with band energies (30 atoms, 18 k-points, bands at 7 k-points, spin-polarised): 1.8 min on 16 vCPUs (AMD EPYC)."]}}